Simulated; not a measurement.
{"formula": "CuNiSeS", "space_group": "R3m", "property": "Bader charges", "method": {"name": "r²SCAN, with Bader's analysis of the density", "program": "our DFT code", "known_error": "In our tests on over 100 crystals, our DFT code's and VASP's mean charges of an element differed by 0.01 e in the median, and by about 0.3 e at most, in perchlorates, where our DFT code's match a calculation with all the electrons."}, "notes": ["A Bader charge is not an oxidation state: in a salt it's usually smaller, and in an alloy it also counts how the atoms share the space.", "Our own script averages the atoms' charges, and gives any maximum of the density on a bond between two like atoms of a non-metal or metalloid to those atoms.", "Electrons between the atoms, as in an electride, count as an atom's unless the density has a maximum there.", "The remaining notes are on the crystal's structure and ground state.", "Without a U, r²SCAN can turn an insulating sulfide or selenide with moments into a metal, as r²SCAN did GaV₄S₈ in our tests, though most such metals had no gap in HSE06 either.", "r²SCAN can give a metal moments that are too large, or that the real one lacks, and can choose the wrong order."], "caution": "The crystal's structure or ground state is in some doubt; see the notes after the results.", "values": {"mean_charges_e": {"Cu": 0.6, "Ni": 0.55, "Se": -0.45, "S": -0.7}, "mean_basin_volumes_Å3": {"Cu": 13.1, "Ni": 13.0, "Se": 24.6, "S": 22.0}}, "structure": {"cell": {"a": 3.722, "c": 18.178}, "sites": [["Cu", "3a", 0, 0, 0], ["Ni", "3a", 0, 0, 0.4863], ["Se", "3a", 0, 0, 0.8674], ["S", "3a", 0, 0, 0.3672]], "relaxed_in": "r²SCAN", "starting_structure": "a calculated one from the Alexandria database"}, "ground_state": {"method": "r²SCAN", "program": "our DFT code", "energy_above_hull_meV_per_atom": 65, "magnetic_order": "antiferromagnetic"}, "notes_on_the_results": {"notes": ["The remaining notes are on the crystal's structure and ground state.", "In its magnetic order, a distortion strains the crystal by up to 0.4% and shifts atoms by up to 0.02 Å, which is averaged out in the structure that is given."]}, "run_times": {"this_property": ["Our DFT code, r²SCAN single point with Bader charges (8 atoms, 640 k-points, spin-polarised): 56 s on 16 vCPUs (AMD EPYC)."]}}